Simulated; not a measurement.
{"reaction": "In(iPr-fmd)3 + NH3 → In(NH2)(iPr-fmd)2 + HiPr-fmd", "what": "Exchange of iPr-fmd in tris(N,N'-diisopropylformamidinato)indium with NH3, in the gas", "ligands": {"iPr-fmd": "N,N'-diisopropylformamidinato", "NH2": "amido"}, "about": "Each species is calculated as one uncharged molecule in vacuum, in its lowest form found, whatever its form in a real solid, liquid or vapour. Molecules are chosen to fill series, and some have never been made.", "series": ["Exchange of iPr-fmd in M(iPr-fmd)3 with NH3, in the gas", "Exchange of X in InX3 with NH3, in the gas", "Exchange of iPr-fmd in In(iPr-fmd)3 with a co-reactant, in the gas"], "method": {"program": "The DFT code, in Gaussian basis sets, with all electrons and scalar relativity (X2C).", "structures": "Shapes, conformers and spins were searched with the learned potential OrbMol-v2. The lowest few of each spin were then relaxed in PBE0-D3(BJ), which also gave the harmonic vibrations. That used x2c-TZVPPall on C and H, and the energies' basis on other atoms.", "energies": "Single points on those structures, each with a search for lower electronic states, in x2c-TZVPPall (quadruple zeta from K on) with added diffuse functions, and with no counterpoise correction. Open shells are unrestricted, and so is a singlet where that lowers it. Each species has the spin that is lowest in ωB97M-V, which is the main method. ωB97M(2) is a double hybrid.", "thermal_terms": "An ideal gas at 1 bar, of rigid rotors with PBE0-D3(BJ)'s unscaled harmonic vibrations. The entropy of modes under about 100 cm⁻¹ is damped by Grimme's formula. Only one conformer counts, so entropies and free energies of floppy molecules are rough. All the methods share these terms, and the spin–orbit shift.", "charges_and_bond_orders": "Intrinsic charges and spin populations come from the DFT code's own form of intrinsic atomic orbitals, and bond orders are Wiberg–Mayer indices in similar orbitals.", "spin_orbit_coupling": "Its shift is that of self-consistent two-component PBE0, in a triple-zeta basis with spin–orbit core potentials on heavy atoms. A light degenerate radical has its first-order lowering instead, and a free F, Cl or Br atom has its hydride's shift plus that lowering (an atom's from the DFT code's built-in PBE atom)."}, "check_against_measurements": "This reaction counts as unchecked, as the check had too few cases like it. On 30 measured exchange enthalpies (nearly all the mean, per ligand, of replacing all of a centre's halides, methyls or hydrides with HF or water), ωB97M-V is off by a mean of 5 kJ/mol (11%), and passes the marks that were set beforehand.", "check_of_the_search": "Of 139 random reactions that were searched again, with 2.5 times the effort and other random starts, 0 of 263 species and 2 of 32 saddles came out over 4 kJ/mol lower. The largest fall in a barrier was 41 kJ/mol (13%). The reaction enthalpies moved by a mean of 0.1 kJ/mol (0.04%). That leaves out 1 whose repeat hadn't ended.", "products_less_reactants": {"enthalpy_at_298_K_kJ_per_mol": {"ωB97M-V": 84.3, "PBE0-D3(BJ)": 78.8, "r²SCAN-D4": 80.8, "ωB97M(2)": 84.5}, "agreement": "The 4 values agree on its sign. They span 6 kJ/mol, or 7% of ωB97M-V's.", "its_parts_kJ_per_mol": {"ωB97M-V electronic energy": 84.8, "spin–orbit shift": -0.1, "PBE0-D3(BJ) zero-point energy": 2.4, "heating to 298 K": -2.8}, "PBE0-D3(BJ)_entropy_at_298_K_J_per_mol_K": 95, "ωB97M-V_Gibbs_energy_at_1_bar_kJ_per_mol": {"298 K": 56, "500 K": 35, "700 K": 14}, "D3(BJ)_dispersion's_part_of_PBE0's_value_kJ_per_mol": 39.3}, "barrier": {"path": "One step, in the reactant's spin, in which one molecule of the co-reactant binds to the centre, and passes a hydrogen to the leaving ligand's donor atom. No other mechanism was searched, and one may be faster. Any complex of the two reactants isn't calculated here. Where a Lewis acid meets a base such as NH3 or H2O, the barrier from their complex can be higher by 100 kJ/mol or more.", "search": "It's the lowest found in 48 tries with the learned potential OrbMol-v2, refined in PBE0-D3(BJ). Only the potential's own saddle, which lies close by, was followed downhill to both sides.", "check_against_measurements": "This kind of step is unchecked, as the check had no such case. A check on 9 measured activation energies (of β-hydride elimination from alkyls of B, Al and Ga, and of the decay of SiH4, Si2H6 and GeH4) missed its marks, as only 5 gave a saddle in PBE0. With ωB97M-V added for such saddles, 9 of the same cases give one, and ωB97M-V is off by a mean of 10 kJ/mol (6.3%), and most on Si2H6, whose saddle lies under its products. Its changes between like molecules are 83% off, and too few are clear for a verdict.", "notes": ["In enthalpy the saddle lies below the separate products, so parting those takes more than this barrier."], "from_the_separate_reactants_to_the_saddle_without_tunnelling": {"enthalpy_at_298_K_kJ_per_mol": {"ωB97M-V": 0.8, "PBE0-D3(BJ)": -8.2, "r²SCAN-D4": -12.3, "ωB97M(2)": 4.4}, "agreement": "The 4 values disagree on its sign. They span 17 kJ/mol.", "its_parts_kJ_per_mol": {"ωB97M-V electronic energy": 8.1, "spin–orbit shift": 0.0, "PBE0-D3(BJ) zero-point energy": -2.7, "heating to 298 K": -4.6}, "PBE0-D3(BJ)_entropy_at_298_K_J_per_mol_K": -139, "ωB97M-V_Gibbs_energy_at_1_bar_kJ_per_mol": {"298 K": 42, "500 K": 70, "700 K": 98}, "D3(BJ)_dispersion's_part_of_PBE0's_value_kJ_per_mol": -13.8}, "saddle_in_PBE0-D3(BJ)": {"imaginary_wavenumber_cm⁻¹": 747, "breaking": [{"bond": "N–H", "length_Å": 1.355, "order": 0.38}, {"bond": "In–N", "length_Å": 3.392, "order": 0.0}], "forming": [{"bond": "N–H", "length_Å": 1.208, "order": 0.5}, {"bond": "In–N", "length_Å": 2.185, "order": 0.54}], "moving_hydrogen's_intrinsic_charge_e": 0.29, "centre's_intrinsic_charge_e": 1.01, "atoms_Å": "In 0.000 0.000 0.000; C 0.786 2.613 -4.696; C 0.319 1.163 -4.666; C -1.066 1.017 -5.280; N 0.315 0.665 -3.312; C 1.140 -0.278 -2.940; N 1.261 -0.779 -1.734; C 2.214 -1.879 -1.611; C 3.250 -1.577 -0.543; C 1.507 -3.201 -1.359; H 0.797 3.000 -5.717; H 1.790 2.704 -4.278; H 0.115 3.237 -4.102; H 1.026 0.561 -5.254; H -1.080 1.388 -6.306; H -1.380 -0.027 -5.282; H -1.796 1.589 -4.702; H 1.798 -0.687 -3.720; H 2.745 -1.968 -2.569; H 2.765 -1.398 0.417; H 3.829 -0.691 -0.806; H 3.940 -2.416 -0.424; H 2.230 -4.019 -1.316; H 0.794 -3.412 -2.157; H 0.968 -3.171 -0.413; C -2.039 0.521 3.641; C -1.700 1.715 2.760; C -2.940 2.211 2.028; N -0.673 1.353 1.819; C 0.410 2.056 1.677; N 1.278 1.678 0.758; C 2.485 2.440 0.531; C 2.760 2.541 -0.961; C 3.677 1.849 1.273; H -1.163 0.187 4.198; H -2.831 0.768 4.352; H -2.379 -0.310 3.019; H -1.334 2.529 3.405; H -2.707 3.088 1.422; H -3.316 1.431 1.363; H -3.735 2.477 2.729; H 0.603 2.948 2.290; H 2.328 3.460 0.913; H 1.921 3.009 -1.479; H 3.661 3.126 -1.156; H 2.896 1.544 -1.386; H 3.874 0.833 0.929; H 4.577 2.447 1.111; H 3.480 1.808 2.346; C -2.582 -2.461 -1.852; C -2.721 -2.241 -0.352; C -3.909 -1.341 -0.039; N -1.499 -1.691 0.177; C -0.873 -2.226 1.193; N 0.274 -1.699 1.545; C 0.926 -2.135 2.765; C 1.795 -1.016 3.309; C 1.739 -3.407 2.554; H -3.502 -2.867 -2.279; H -2.361 -1.514 -2.352; H -1.763 -3.148 -2.066; H -2.905 -3.218 0.120; H -4.015 -1.200 1.038; H -3.770 -0.356 -0.491; H -4.838 -1.763 -0.428; H -1.300 -3.080 1.733; H 0.157 -2.353 3.520; H 1.205 -0.114 3.467; H 2.257 -1.309 4.253; H 2.591 -0.771 2.603; H 2.190 -3.740 3.492; H 1.111 -4.214 2.172; H 2.539 -3.236 1.831; N -1.172 1.266 -1.340; H -0.459 1.059 -2.473; H -2.143 0.980 -1.375; H -1.160 2.210 -0.974"}}, "rates": {"method": "Transition-state theory for this one path, with no tunnelling or recrossing, for a free precursor molecule in 100 Pa of the co-reactant. It's capped where the step or its reverse would outrun the collisions of hard spheres 5 Å across. Where the two bind by over about 90 kJ/mol, most of the precursor can be held as their complex, and reacts more slowly than this. It's the forward rate alone, in the high-pressure limit, so a small molecule at a reactor's pressure can be far slower, and a surface far faster. The rates aren't checked against measurements, and an error of 10 kJ/mol changes one 8-fold at 300 °C. The methods share their entropies, whose error can be tenfold too, and isn't in the spread.", "200 °C": {"log10_of_the_rate_per_s": {"ωB97M-V": 2.4, "PBE0-D3(BJ)": 3.0, "r²SCAN-D4": 2.8, "ωB97M(2)": 2.2}, "spread_across_methods_in_powers_of_ten": 0.8, "in_ωB97M-V": {"set_by": "the products' parting", "ΔH_kJ_per_mol": 84, "log10_of_the_prefactor_of_exp(−ΔH/RT)_per_s": 11.7}}, "300 °C": {"log10_of_the_rate_per_s": {"ωB97M-V": 2.8, "PBE0-D3(BJ)": 3.6, "r²SCAN-D4": 3.9, "ωB97M(2)": 2.4}, "spread_across_methods_in_powers_of_ten": 1.5, "in_ωB97M-V": {"set_by": "the saddle", "ΔH_kJ_per_mol": 2, "log10_of_the_prefactor_of_exp(−ΔH/RT)_per_s": 2.9}}, "400 °C": {"log10_of_the_rate_per_s": {"ωB97M-V": 2.9, "PBE0-D3(BJ)": 3.6, "r²SCAN-D4": 3.9, "ωB97M(2)": 2.6}, "spread_across_methods_in_powers_of_ten": 1.3, "in_ωB97M-V": {"set_by": "the saddle", "ΔH_kJ_per_mol": 3, "log10_of_the_prefactor_of_exp(−ΔH/RT)_per_s": 3.1}}}, "species": [{"species": "In(iPr-fmd)3", "name": "tris(N,N'-diisopropylformamidinato)indium", "formula": "C21H45InN6", "spin": "singlet", "starts_relaxed": {"by the learned potential": 52, "by DFT, until clearly higher": 1}, "in_PBE0-D3(BJ)": {"bonds_to_the_centre": [{"ligand": "iPr-fmd", "count": 3, "binds": "by 2 of its 2 possible donor atoms", "distances_Å": {"In–N": [2.261, 2.261]}, "sum_of_those_bonds'_orders": 0.85, "ligand's_intrinsic_charge_e": -0.33}], "angles_degrees": {"N–In–N": [59, 102, 152, 153]}, "centre's_charge_e": {"intrinsic": 1.0, "Bader": 1.82}, "dipole_moment_D": 0.0, "highest_filled_level_eV": -5.67, "orbital_gap_eV": 5.42, "zero_point_energy_kJ_per_mol": 1705.0, "entropy_at_298_K_J_per_mol_K": 888, "strongest_harmonic_infrared_bands_[cm⁻¹,km/mol]": [[1377, 305], [1635, 472], [1660, 1401], [3041, 368], [3126, 445]], "atoms_Å": "In 0.000 0.000 0.000; C -0.331 2.999 -2.678; C -0.840 1.611 -3.044; C -2.360 1.566 -3.014; N -0.286 0.620 -2.155; C 0.595 -0.259 -2.564; N 1.170 -1.005 -1.654; C 2.014 -2.120 -2.007; C 3.368 -2.002 -1.325; C 1.337 -3.435 -1.645; H -0.772 3.764 -3.320; H 0.754 3.048 -2.772; H -0.590 3.225 -1.641; H -0.511 1.384 -4.069; H -2.787 2.302 -3.698; H -2.726 0.578 -3.295; H -2.720 1.790 -2.008; H 0.842 -0.366 -3.628; H 2.176 -2.105 -3.095; H 3.242 -2.016 -0.241; H 3.862 -1.069 -1.599; H 4.019 -2.834 -1.601; H 1.981 -4.287 -1.874; H 0.401 -3.550 -2.193; H 1.106 -3.450 -0.578; C -2.370 1.520 2.891; C -1.841 2.440 1.799; C -2.940 2.795 0.810; N -0.726 1.826 1.120; C 0.496 2.277 1.251; N 1.464 1.559 0.737; C 2.819 2.048 0.665; C 3.209 2.323 -0.781; C 3.779 1.059 1.307; H -1.600 1.326 3.639; H -3.238 1.956 3.390; H -2.664 0.562 2.456; H -1.492 3.369 2.273; H -2.566 3.471 0.039; H -3.310 1.892 0.323; H -3.780 3.276 1.315; H 0.702 3.221 1.770; H 2.878 2.995 1.222; H 2.565 3.087 -1.216; H 4.246 2.659 -0.854; H 3.097 1.411 -1.373; H 3.745 0.107 0.775; H 4.805 1.430 1.272; H 3.511 0.878 2.349; C -2.642 -2.568 -1.649; C -2.911 -2.008 -0.258; C -4.011 -0.959 -0.300; N -1.704 -1.454 0.305; C -1.090 -2.020 1.314; N 0.085 -1.548 1.647; C 0.763 -1.974 2.847; C 0.803 -0.842 3.865; C 2.166 -2.462 2.524; H -3.556 -2.957 -2.102; H -2.243 -1.780 -2.292; H -1.906 -3.371 -1.605; H -3.250 -2.834 0.385; H -4.218 -0.571 0.698; H -3.706 -0.123 -0.934; H -4.934 -1.374 -0.710; H -1.543 -2.858 1.859; H 0.202 -2.811 3.287; H -0.206 -0.544 4.150; H 1.347 -1.138 4.765; H 1.300 0.028 3.429; H 2.680 -2.802 3.426; H 2.137 -3.286 1.810; H 2.752 -1.652 2.086"}}, {"species": "NH3", "name": "ammonia", "formula": "H3N", "smiles": "N", "spin": "singlet"}, {"species": "In(NH2)(iPr-fmd)2", "name": "amidobis(N,N'-diisopropylformamidinato)indium", "formula": "C14H32InN5", "spin": "singlet", "starts_relaxed": {"by the learned potential": 52, "by DFT, until clearly higher": 2}, "in_PBE0-D3(BJ)": {"bonds_to_the_centre": [{"ligand": "NH2", "count": 1, "distances_Å": {"In–N": 2.049}, "bond_order": 0.86, "relaxed_force_constant_N_per_m": 230, "ligand's_intrinsic_charge_e": -0.4}, {"ligand": "iPr-fmd", "count": 1, "binds": "by 2 of its 2 possible donor atoms", "distances_Å": {"In–N": [2.187, 2.326]}, "sum_of_those_bonds'_orders": 0.87, "ligand's_intrinsic_charge_e": -0.33}, {"ligand": "iPr-fmd", "count": 1, "binds": "by 2 of its 2 possible donor atoms", "distances_Å": {"In–N": [2.201, 2.305]}, "sum_of_those_bonds'_orders": 0.86, "ligand's_intrinsic_charge_e": -0.33}], "angles_degrees": {"N–In–N": [59, 60, 102, 103, 104, 105, 109, 123, 128, 153]}, "centre's_charge_e": {"intrinsic": 1.05, "Bader": 1.75}, "dipole_moment_D": 2.35, "highest_filled_level_eV": -5.89, "orbital_gap_eV": 5.65, "zero_point_energy_kJ_per_mol": 1201.6, "entropy_at_298_K_J_per_mol_K": 740, "strongest_harmonic_infrared_bands_[cm⁻¹,km/mol]": [[1375, 243], [1632, 185], [1651, 1169], [3044, 269], [3127, 249]], "atoms_Å": "In 0.000 0.000 0.000; N -1.530 1.363 0.039; H -1.659 1.848 -0.839; H -1.411 2.068 0.755; C 0.746 -3.815 0.476; C -0.384 -3.389 -0.452; C -1.742 -3.602 0.196; N -0.224 -2.007 -0.837; C 0.092 -1.645 -2.062; N 0.391 -0.390 -2.260; C 0.521 0.144 -3.595; C 1.753 1.026 -3.695; C -0.731 0.918 -3.988; H 0.628 -4.854 0.791; H 0.752 -3.182 1.366; H 1.713 -3.709 -0.019; H -0.334 -4.005 -1.361; H -1.880 -4.647 0.483; H -1.830 -2.989 1.094; H -2.545 -3.319 -0.486; H 0.101 -2.378 -2.878; H 0.639 -0.693 -4.300; H 1.664 1.871 -3.007; H 1.868 1.425 -4.704; H 2.656 0.471 -3.436; H -1.616 0.283 -3.928; H -0.876 1.763 -3.310; H -0.651 1.308 -5.005; C -0.931 0.835 3.907; C -0.191 -0.453 3.568; C -1.122 -1.650 3.668; N 0.378 -0.372 2.244; C 1.642 -0.100 2.061; N 2.025 0.200 0.839; C 3.415 0.299 0.464; C 3.684 1.634 -0.213; C 3.808 -0.866 -0.434; H -1.367 0.788 4.908; H -0.257 1.693 3.864; H -1.739 1.000 3.189; H 0.623 -0.584 4.295; H -0.594 -2.577 3.440; H -1.946 -1.541 2.959; H -1.547 -1.730 4.670; H 2.364 -0.117 2.888; H 4.021 0.249 1.380; H 3.427 2.462 0.449; H 3.081 1.722 -1.119; H 4.735 1.726 -0.495; H 4.854 -0.794 -0.741; H 3.183 -0.869 -1.330; H 3.661 -1.817 0.081"}}, {"species": "HiPr-fmd", "name": "N,N'-diisopropylformamidine", "formula": "C7H16N2", "smiles": "CC(C)N=CNC(C)C", "spin": "singlet"}], "run_times": ["search over shapes, conformers and spins, with the learned potential OrbMol-v2, 4 runs (4 to 73 atoms): 11 to 1,486 s each on 4 vCPUs (AMD EPYC, Intel Xeon).", "PBE0-D3(BJ) relaxations and vibrations, in the DFT code (73 atoms): 75 s on one H100.", "single points in four functionals, with PBE0's charges and bond orders, in the DFT code, 2 runs (73 to 77 atoms): 62 to 66 s each on one H200.", "PBE0-D3(BJ) relaxations and vibrations, in the DFT code (4 atoms): 7 s on 4 vCPUs (AMD EPYC).", "single points in four functionals, with PBE0's charges and bond orders, in the DFT code (4 atoms): 15 s on 4 vCPUs (AMD EPYC).", "PBE0-D3(BJ) relaxations and vibrations, in the DFT code (52 atoms): 875 s on 32 vCPUs (AMD EPYC).", "single points in four functionals, with PBE0's charges and bond orders, in the DFT code (52 atoms): 479 s on 32 vCPUs (Intel Xeon).", "PBE0-D3(BJ) relaxations and vibrations, in the DFT code (25 atoms): 99 s on 8 vCPUs (AMD EPYC).", "single points in four functionals, with PBE0's charges and bond orders, in the DFT code (25 atoms): 102 s on 8 vCPUs (AMD EPYC).", "PBE0 single points without and with spin–orbit coupling, in the DFT code, 2 runs (73 to 77 atoms): 82 to 144 s each on 32 vCPUs (AMD EPYC, Intel Xeon).", "PBE0 single points without and with spin–orbit coupling, in the DFT code (4 atoms): 3 s on 4 vCPUs (AMD EPYC).", "PBE0 single points without and with spin–orbit coupling, in the DFT code (52 atoms): 60 s on 16 vCPUs (AMD EPYC).", "PBE0 single points without and with spin–orbit coupling, in the DFT code (25 atoms): 17 s on 8 vCPUs (AMD EPYC).", "search for the saddle point, with the learned potential OrbMol-v2 (77 atoms): 8,756 s on 4 vCPUs (AMD EPYC).", "PBE0-D3(BJ) saddle search and vibrations, in the DFT code (77 atoms): 87 s on one H200."]}